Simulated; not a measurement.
{"series": "Core levels after a step on amorphous SiO₂ with 4.1 OH per nm²: HfL₄ binds at O–H and loses L as HL", "what_changes": "the ligand L", "about": "These values are gathered from the members' own records, and the series may have further members that aren't given here. A pair of members is compared in the methods that have both. The methods disagree on it if two put it in opposite orders, each by more than any stated margin, and it's otherwise too close to tell if one is within that margin. Signs are counted likewise. A percentage is null where the mean size is within the margin. Agreement between methods doesn't show that they're right.", "quantities": [{"quantity": "Hf 4f7/2 binding energy from the clean face's vacuum level, in eV", "methods_and_checks": ["Plane-wave PAW DFT in VASP 6.6.1, as the difference of total energies with and without a core hole, corrected on a surface for the hole's periodic images. Each functional takes the same structure, which r²SCAN+rVV10 in our DFT code relaxed, mostly from a learned potential's proposal. Each element's binding energies are tied to one measured line, so the functionals' agreement on their size shows little, and it's their changes between members that test them. The runs have a frozen core, and on our test molecules r²SCAN's 2p shifts of Al, Si, P and S were on average 6 to 7% larger than all-electron PySCF's, by up to 0.6 eV, and some metals' were off by as large a share or more. A small shift whose initial- and final-state parts nearly cancel can be off by a larger one. A member with unlike atoms of an element gives the sort that its note names. Unless the quantity names an element, that atom can be of another element from one member to the next, as the one that binds comes first. Outside metals each face has its own zero, its vacuum level, so a change of binding energy between faces includes that of their potentials, and spectra wouldn't show it as it stands. Members can differ in their site and coverage, and their own records have the known errors."], "members": [{"member": "Cl", "note": "4f7/2 of Hf in Cl3Hf, bonded to 3 Cl, and to 2 O of the surface; its sort is unchecked against measurements", "r²SCAN": 23.21, "HSE06": 23.23, "PBEsol": 22.79}, {"member": "NEtMe", "note": "4f7/2 of Hf in C9H24HfN3, bonded to 3 N, and to O of the surface; its sort is unchecked against measurements", "r²SCAN": 21.19, "HSE06": 21.2, "PBEsol": 20.87}], "agreement": {"margin": 0.1, "all methods": {"on_each_member's_sign": {"agree": 2, "disagree": 0}, "on_each_pair's_order": {"agree": 1, "disagree": 0}}, "HSE06 against r²SCAN": {"on_each_member's_sign": {"agree": 2, "disagree": 0}, "on_each_pair's_order": {"agree": 1, "disagree": 0}, "mean_difference": 0.015, "mean_absolute_difference_as_percent_of_the_mean_size": 0.1, "mean_absolute_difference_in_changes_between_members_as_percent_of_their_mean_size": 0.5}, "PBEsol against r²SCAN": {"on_each_member's_sign": {"agree": 2, "disagree": 0}, "on_each_pair's_order": {"agree": 1, "disagree": 0}, "mean_difference": -0.37, "mean_absolute_difference_as_percent_of_the_mean_size": 1.7, "mean_absolute_difference_in_changes_between_members_as_percent_of_their_mean_size": 5.0}}}, {"quantity": "shift from the substrate's own line, of a surface atom that the species has changed, in eV", "methods_and_checks": ["Plane-wave PAW DFT in VASP 6.6.1, as the difference of total energies with and without a core hole, corrected on a surface for the hole's periodic images. Each functional takes the same structure, which r²SCAN+rVV10 in our DFT code relaxed, mostly from a learned potential's proposal. Each element's binding energies are tied to one measured line, so the functionals' agreement on their size shows little, and it's their changes between members that test them. The runs have a frozen core, and on our test molecules r²SCAN's 2p shifts of Al, Si, P and S were on average 6 to 7% larger than all-electron PySCF's, by up to 0.6 eV, and some metals' were off by as large a share or more. A small shift whose initial- and final-state parts nearly cancel can be off by a larger one. A member with unlike atoms of an element gives the sort that its note names. Unless the quantity names an element, that atom can be of another element from one member to the next, as the one that binds comes first. Outside metals each face has its own zero, its vacuum level, so a change of binding energy between faces includes that of their potentials, and spectra wouldn't show it as it stands. Members can differ in their site and coverage, and their own records have the known errors."], "members": [{"member": "Cl", "note": "1s of surface O bonded to Si, and to Hf of the species; its sort is unchecked against measurements", "r²SCAN": -1.11, "HSE06": -1.07, "PBEsol": -1.0}, {"member": "NEtMe", "note": "1s of surface O bonded to Si, and to Hf of the species; its sort is unchecked against measurements", "r²SCAN": -1.46, "HSE06": -1.44, "PBEsol": -1.4}], "agreement": {"margin": 0.1, "all methods": {"on_each_member's_sign": {"agree": 2, "disagree": 0}, "on_each_pair's_order": {"agree": 1, "disagree": 0}}, "HSE06 against r²SCAN": {"on_each_member's_sign": {"agree": 2, "disagree": 0}, "on_each_pair's_order": {"agree": 1, "disagree": 0}, "mean_difference": 0.03, "mean_absolute_difference_as_percent_of_the_mean_size": 2.3, "mean_absolute_difference_in_changes_between_members_as_percent_of_their_mean_size": 5.7}, "PBEsol against r²SCAN": {"on_each_member's_sign": {"agree": 2, "disagree": 0}, "on_each_pair's_order": {"agree": 1, "disagree": 0}, "mean_difference": 0.085, "mean_absolute_difference_as_percent_of_the_mean_size": 6.6, "mean_absolute_difference_in_changes_between_members_as_percent_of_their_mean_size": 14.3}}}]}